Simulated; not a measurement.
{"material": "amorphous Al₃O₃N", "nominal_atomic_percent": {"Al": 42.86, "N": 14.29, "O": 42.86}, "how_its_cells_were_made": "The learned potential PET-MAD-S 1.6 cooled 6 melts of about 98 atoms (starting temperature 3500 to 3800 K) at 78 to 250 K/ps, with its pressure corrected to DFT's, to 45% of their starting temperature, and then to 300 K in a few ps. VASP, in r²SCAN+rVV10 without spin, then relaxed each glass's atoms and volume at 0 K. Springs kept the hot anions from pairing. So fast a quench leaves more disorder than a real glass has, and the composition may really crystallise or unmix.", "cell": "Number 2 of 6. One cell's values scatter about the glass's.", "atoms_in_the_cell": {"Al": 42, "N": 14, "O": 42}, "structure": {"method": "A learned potential's quench, last relaxed in r²SCAN+rVV10 by our DFT code.", "cubic_cell_side_angstrom": 10.177, "positions_angstrom": {"Al": [[0.52, 1.01, 2.95], [8.37, 5.98, 7.66], [2.27, 2.22, 8.59], [9.14, 8.66, 8.25], [9.53, 2.48, 5.5], [7.03, 4.51, 9.91], [9.4, 6.02, 2.79], [1.67, 9.12, 7.51], [2.26, 9.22, 4.63], [1.7, 4.42, 5.97], [4.58, 4.41, 5.11], [1.6, 6.16, 1.16], [3.62, 1.78, 3.98], [3.49, 6.03, 3.37], [7.29, 7.98, 3.75], [5.46, 5.75, 7.77], [10.18, 8.54, 2.46], [7.2, 3.35, 6.57], [5.57, 1.81, 9.02], [1.37, 3.85, 3.43], [6.71, 4.92, 3.68], [1.02, 6.24, 8.22], [8.05, 1.07, 7.85], [2.81, 8.98, 1.2], [4.63, 1.22, 6.5], [5.99, 2.52, 1.56], [9.98, 3.46, 0.99], [0.3, 7.13, 5.53], [7.74, 7.45, 0.39], [9.78, 3.44, 8.56], [0.62, 0.63, 9.97], [8.0, 2.42, 3.05], [4.6, 8.59, 8.47], [4.79, 6.62, 0.52], [5.47, 9.4, 1.15], [8.06, 0.31, 0.53], [9.42, 9.69, 5.36], [3.19, 6.93, 6.09], [3.48, 1.57, 1.11], [3.28, 4.65, 10.14], [6.56, 8.85, 6.73], [4.71, 8.92, 3.95]], "N": [[8.24, 9.64, 6.87], [3.77, 0.2, 4.97], [0.52, 4.86, 2.04], [7.0, 4.79, 7.97], [0.88, 8.91, 5.86], [3.41, 5.78, 1.51], [7.04, 9.05, 0.33], [3.34, 7.66, 4.37], [0.56, 2.46, 9.79], [2.75, 4.61, 4.38], [7.07, 3.8, 2.36], [1.57, 6.17, 6.47], [4.22, 8.33, 0.08], [8.9, 2.59, 7.21]], "O": [[1.98, 2.12, 3.16], [4.34, 2.66, 5.35], [7.31, 1.38, 9.4], [5.86, 7.49, 7.73], [5.93, 8.31, 2.67], [8.71, 4.03, 10.08], [4.44, 2.27, 2.46], [6.41, 4.37, 5.37], [6.54, 6.12, 0.5], [8.39, 7.22, 8.94], [1.42, 7.89, 1.34], [9.69, 2.45, 2.46], [9.07, 7.29, 1.58], [4.3, 5.57, 6.47], [3.97, 1.85, 8.07], [7.93, 2.45, 4.79], [7.85, 6.26, 3.66], [1.7, 3.35, 7.36], [4.44, 5.59, 9.21], [1.66, 0.46, 8.37], [8.77, 8.97, 3.83], [10.1, 1.03, 4.71], [3.06, 2.94, 0.02], [9.8, 0.06, 1.48], [0.64, 8.0, 8.45], [7.23, 1.21, 1.95], [3.2, 8.2, 7.42], [0.33, 3.82, 4.92], [6.2, 8.54, 5.06], [5.75, 3.3, 10.12], [4.98, 0.92, 0.36], [9.85, 5.13, 8.04], [1.31, 9.61, 3.2], [0.31, 7.02, 3.76], [8.89, 6.97, 6.31], [6.3, 1.93, 7.17], [1.77, 5.56, 9.65], [9.32, 10.15, 9.21], [5.1, 5.54, 3.74], [5.31, 9.9, 7.49], [2.17, 0.41, 0.73], [3.99, 9.7, 2.34]]}}, "density": {"method": "The volume that VASP's r²SCAN+rVV10 gave after the learned potential's quench.", "known_error": "It was 4% from the measured density (root mean square) in 45 oxide glasses and dense films.", "g_per_cm3": 3.15}, "thermal_conductivity": {"method": "Calculated by the harmonic theory of Allen and Feldman, in r²SCAN+rVV10 without spin, by our plane-wave PAW DFT code. That relaxed the cell's atoms again at its volume, to 0.003 eV/Å, and found its force constants by perturbation theory, at 500 eV and Γ. They were interpolated to 4×4×4 wavevectors, with the long-ranged forces of the Born charges. A mode's diffusivity sums its couplings to the others by the heat flux, and we gave that sum's delta function a Gaussian's standard deviation of 1.6 meV, which is four spacings of the lower half of the modes. The modes have Bose–Einstein statistics, and the structure is frozen at every temperature. Anharmonicity, the long free paths of sound waves, any electrons' heat and a film's interfaces are left out.", "known_error": "It usually reads low, and it failed its check on films. For about 55 bulk oxide glasses at room temperature, it gave a median 0.8 of the measured value, and 0.65 to 1.1 for eight in ten. About a quarter of those were measured as diffusivities, which we multiplied by our own heat capacities. For 19 oxide and nitride films the median was 0.8 too, but that range was 0.5 to 1.6, and it predicted the changes between one laboratory's films no better than assuming none. In–Zn and In–Ga–Zn oxides read 0.45 to 0.75, and no oxide of Hf or Zr could be checked. Other temperatures are nearly unchecked, and the cold values can be much lower still, as Si₃N₄'s was at 100 K.", "cautions": ["Some of these results are doubtful; see the notes after them."], "at_300_k_w_per_m_k": 1.63, "along_x_y_and_z_at_300_k_w_per_m_k": [1.76, 1.57, 1.56], "by_temperature_w_per_m_k": {"100 K": 0.605, "150 K": 0.978, "200 K": 1.26, "250 K": 1.48, "300 K": 1.63, "400 K": 1.83, "500 K": 1.94, "600 K": 2.01}, "notes_on_the_results": {"cautions": ["In this cell, halving or doubling the Gaussian changes the value at 100 K by 11%."]}}, "dielectric_response": {"method": "Perturbation theory in r²SCAN+rVV10 by our DFT code, on a shifted 2×2×2 mesh, with the ions' part from the harmonic modes at Γ. One soft mode can dominate that part in a cell.", "known_error": "These weren't themselves checked against measurements. In 356 oxide cells both constants were a median 2% above those of a method in VASP, whose static constant erred by about 25% against measured oxides. That one was 1.6 to 1.8 times too high for five of nine films with much La or Zr, and only 0.4 to 0.6 of the four highest measured constants, those of Nb₂O₅, SrTa₂O₆, LaLuO₃ and a bismuth borate.", "electronic_dielectric_constant": 3.2, "static_dielectric_constant": 10.2, "mean_born_charges_e": {"Al": 2.71, "N": -2.22, "O": -1.97}}, "notes_on_the_results": {"remarks": ["1 of the 6 melts showed Bragg peaks at first, and ended amorphous only when cooled again, faster."]}, "run_times": ["r²SCAN+rVV10 relaxation, perturbation theory with a field and Allen–Feldman sums in our DFT code (98 atoms): 299 s on 16 vCPUs (AMD EPYC)."]}